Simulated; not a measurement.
{"formula": "LaPd2GaSi", "space_group": "P4/nmm", "property": "relaxed structure and formation energy", "method": {"name": "r²SCAN", "program": "dft", "known_error": "On alloys and other crystals with few anions or none in our tests, it missed measured formation enthalpies by 0.05 eV per atom and volumes by 1.5% on average. Its competing phases and elements may have used any of our builds. Put on one zero, their energies agreed within 0.13 meV per atom in nine of ten, but about one magnetic run in fifty ended in another state."}, "notes": ["A learned potential took the relaxation's first steps, and DFT finished it. No distortion of lower symmetry was looked for, except any that an order of spins or orbitals brings, so the crystal may be unstable against one.", "The hull is built from a list of measured and predicted phases of these elements, in the same method. Most of those were relaxed by a learned potential and then loosely by DFT, which in a few left the potential's cell as it was.", "In our tests the cohesive energies of 22 transition metals missed by 0.4 eV per atom on average, and a compound carries its elements' errors in proportion.", "The states at the Fermi level are averaged over about 0.1 eV.", "A label such as Pd1 counts that element's sites, in the structure's order.", "Our list of phases has no other structure of this formula, so none was compared."], "values": {"formation_energy_eV_per_atom": -0.926, "energy_above_hull_meV_per_atom": 0, "cohesive_energy_eV_per_atom": 4.85, "band_gap_eV": 0.0, "states_at_fermi_level_per_eV_per_atom": 0.66, "unenhanced_sommerfeld_coefficient_mJ_per_K2_per_mol_of_atoms": 1.55, "density_g_per_cm3": 7.89, "volume_Å3_per_atom": 18.92, "magnetic_order": "none", "dimensions_of_bonding": 3, "is_polar": false, "nearest_neighbours_Å": {"Pd–Si": 2.42, "Pd–Ga": 2.58, "La–Pd": 3.26}, "neighbours": {"La": "8 Pd (4 at 3.26 and 4 at 3.32 Å), 4 Si at 3.31 Å and 4 Ga at 3.35 Å [1 more Si at 3.78 Å]", "Pd1": "4 Si at 2.49 Å, 4 Pd at 3.05 Å and 4 La at 3.32 Å", "Pd2": "1 Si at 2.42 Å, 4 Ga at 2.58 Å and 4 La at 3.26 Å", "Ga": "4 Pd at 2.58 Å, 4 Ga at 3.05 Å and 4 La at 3.35 Å [distorted cuboctahedron]", "Si": "5 Pd (1 at 2.42 and 4 at 2.49 Å) and 4 La at 3.31 Å [1 more La at 3.78 Å]"}, "shortest_distances_of_other_pairs_Å": {"Si–Si": 3.95}, "lowest_mixture_of_other_formulas": [{"formula": "LaPd2Ga2", "space_group": "P4/nmm", "share_of_atoms": 0.5, "formation_energy_eV_per_atom": -0.87, "structure_is_from": "the Materials Project"}, {"formula": "LaPd2Si2", "space_group": "I4/mmm", "share_of_atoms": 0.5, "formation_energy_eV_per_atom": -0.958, "structure_is_from": "the Materials Project"}], "energy_above_that_mixture_meV_per_atom": -12}, "structure": {"origin_choice": 2, "cell": {"a": 4.314, "c": 10.168}, "sites": [["La", "2c", 0.25, 0.25, 0.2485], ["Pd", "2a", 0.75, 0.25, 0], ["Pd", "2c", 0.25, 0.25, 0.639], ["Ga", "2b", 0.75, 0.25, 0.5], ["Si", "2c", 0.25, 0.25, 0.8767]], "relaxed_in": "r²SCAN", "before_relaxation": {"source": "a calculated one, made by putting other elements into a structure from the Materials Project or the Crystallography Open Database and relaxing it with the learned potential PET-OMat", "space_group": "P4/nmm", "origin_choice": 2, "cell": {"a": 4.301, "c": 10.372}, "sites": [["La", "2c", 0.25, 0.25, 0.2475], ["Pd", "2a", 0.75, 0.25, 0], ["Pd", "2c", 0.25, 0.25, 0.6419], ["Ga", "2b", 0.75, 0.25, 0.5], ["Si", "2c", 0.25, 0.25, 0.8766]]}}, "notes_on_the_results": {"notes": ["The formation energy is relative to double hcp La, fcc Pd (ferromagnetic in r²SCAN, unlike the real metal; the moments lower that metal by about 10 meV per Pd atom), α-Ga and diamond Si.", "The relaxed crystal is itself among the listed phases, one from OQMD.", "No lower state came from starting with parallel or opposed spins."]}, "run_times": {"relaxation_and_ground_state": ["The learned potential PET-MAD, first guess at the structure, which DFT may not use (10 atoms): 11 s on 4 vCPUs (Intel Xeon).", "r²SCAN single point, 8 runs (10 atoms): from 6 s (192 k-points, light settings) to 21 s (192 k-points, spin-polarised, light settings) on 4 vCPUs (AMD EPYC), summing to 1.8 min.", "r²SCAN single point, 4 runs (20 atoms, spin-polarised, light settings): from 13 s (98 k-points) to 22 s (96 k-points) on 16 vCPUs (AMD EPYC), summing to 64 s.", "r²SCAN relaxation (10 atoms, 196 k-points, 4 steps): 16 s on 4 vCPUs (AMD EPYC).", "r²SCAN single point with band energies (10 atoms, 256 k-points, bands at 126 k-points): 13 s on 16 vCPUs (AMD EPYC).", "Together these used 29 vCPU-minutes."]}}